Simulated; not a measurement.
{"formula": "VRuAs", "space_group": "P-62m", "property": "plasma frequency and Fermi velocity", "method": {"name": "r²SCAN", "program": "The DFT code and BoltzTraP2 26.3.1", "known_error": "In our tests on 28 metals, its plasma frequencies missed the measured ones by 13% in the median and were mostly too high, most of all in the magnets Fe and FeSn, at 1.7 and 2.6 times the measured."}, "notes": ["BoltzTraP2 interpolated the bands from 150 irreducible k-points. The sums over the Fermi surface are at 300 K, without spin–orbit coupling, averaged over magnetic domains. The plasma frequency is Drude's, unscreened. All electrons are taken to have one mean free path λ, which isn't calculated. Correlations that make electrons heavier are left out.", "These are the figures of the magnetic order that is given, and can change much with that order.", "The remaining notes are on the crystal's structure and ground state.", "A non-collinear magnetic order, of which none was calculated, may be lower.", "r²SCAN can give a metal moments that are too large, or that the real one lacks, and can choose the wrong order.", "r²SCAN's large moments on V made several metals' volumes over 5% too large in our tests."], "caution": "The crystal's structure or ground state is in some doubt; see the notes after the results.", "values": {"plasma_frequency_eV": 1.98, "rms_fermi_velocity_1e5_m_per_s": 1.97, "resistivity_times_mean_free_path_1e-16_ohm_m2": 28.4, "lowest_plasma_frequency_eV": 1.51, "highest_plasma_frequency_eV": 2.67, "resistivity_times_mean_free_path_along_best_axis_1e-16_ohm_m2": 19.3, "resistivity_times_mean_free_path_along_worst_axis_1e-16_ohm_m2": 37.1}, "structure": {"cell": {"a": 6.341, "c": 3.779}, "sites": [["V", "3f", 0.4114, 0, 0], ["Ru", "3g", 0.7491, 0, 0.5], ["As", "1a", 0, 0, 0], ["As", "2d", "1/3", "2/3", 0.5]], "relaxed_in": "r²SCAN", "starting_structure": "a calculated one from the Open Quantum Materials Database"}, "ground_state": {"method": "r²SCAN", "program": "dft", "energy_above_hull_meV_per_atom": 30, "magnetic_order": "antiferromagnetic"}, "notes_on_the_results": {"notes": ["The plasma frequency is 1.51 eV in the ab plane and 2.67 along c, with a root mean square of 1.98. On their own k-mesh, these sums have 0.56 states per eV and atom at the Fermi level.", "The resistivity times λ is 37.1 × 10⁻¹⁶ Ω m² in the ab plane and 19.3 along c, with a harmonic mean of 28.4.", "The remaining notes are on the crystal's structure and ground state.", "The crystal lies 30 meV per atom above another structure of this formula, one from OQMD in space group F-43m.", "In its magnetic order, a distortion strains the crystal by up to 0.4% and shifts atoms by up to 0.03 Å, which is averaged out in the structure that is given."]}, "run_times": {"this_property": ["r²SCAN single point with band energies, 3 runs (18 atoms, 352 k-points, spin-polarised): from 86 s (bands at 60 k-points) to 3.1 min (bands at 320 k-points) on 16 vCPUs (Intel Xeon), summing to 7.1 min.", "BoltzTraP2, band interpolation and Boltzmann transport, 2 runs (18 atoms, 16 bands): 4 s (60 irreducible k-points) and 5 s (150 irreducible k-points) on 4 vCPUs (AMD EPYC).", "Together these used 1.9 vCPU-hours."]}}